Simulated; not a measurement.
{"material": "amorphous SiO₂/largely crystalline HfO₂ with an oxide layer of 50% Li and 50% Sn, at 3.6×10¹⁴ cations/cm²", "family": "thinner and thicker dipole layers between amorphous silica and largely crystalline hafnia", "design": {"dopant": "Sn", "codopant": "Li", "share": 50, "cations": 4}, "added_cations_1e14_per_cm2": {"Li": 1.81, "Sn": 1.81}, "method": "Learned potentials made this structure. NEP89 quenched the two films, and PET-MAD relaxed them, and then, with every mass set to 25 u, melted the middle of the stack at 5000 K, held it at 3200 K for 4.5 ps, cooled it to 1400 K in 9 ps and then to 100 K, and relaxed it. r²SCAN at 500 eV (PAW, Γ point, dipole correction) then relaxed it for up to 12 steps, towards 0.12 eV/Å. Atoms tagged 0 stayed where the potentials put them, and those tagged 2 moved as one body. The undoped stacks' and crystalline oxides' values were calculated beforehand in the DFT code, with the same PAW files. A threshold shift is the vacuum step of a blank, which is the same stack with a layer of HfO₂, less this stack's. The blank's layer has as many cations as this one. What HSE06 adds to the blank is taken from a blank with eight. No cell was tested for whether bonds still join the silica to the hafnia.", "check_against_measurements": "At this dose the method failed its check. With La, Al and Y, mean shifts from the blank were 0.165 V off, where predicting no shift gives 0.166, though the three came out in the measured order. From the stack with no layer, which wasn't the check's zero, they were 0.05 V off. The measured values were interpolated or scaled from other doses, and the other elements and quantities are unchecked at this one. No measured shift was compared for Li. No measured shift was compared for Sn.", "limits": "There is no silicon channel, gate metal or fixed charge, and the layer was put at the interface by hand. The potentials have no explicit long-range electrostatics. PET-MAD's energies favour large dipoles more than r²SCAN's do, so it probably exaggerates differences between layers. The slab's free faces can set its gap. The melt's height is fixed by an assumed volume for each oxide, which the added thickness mostly repeats.", "note": "This is one small glass. Its step scatters from glass to glass by 0.6 to 1.2 V, depending on the layer, so only the mean of many is a prediction. A state's shares are as the DFT code divides it among the atoms, and another division would give other shares.", "zero_of_the_shifts": "The blank only adds HfO₂ to HfO₂, which should shift nothing, yet its vacuum step lies 0.21 ± 0.05 V from that of the stack with no layer, for an unknown cause. So the zero of these shifts is unsure by about that much, and those from the blank were mostly more negative than the measured ones.", "threshold_shift_of_all_cells_V": {"mean": -0.306, "standard_error": 0.077, "cells": 124, "mean_from_the_stack_with_no_layer": -0.094}, "r2SCAN": {"vacuum_step_hafnia_less_silica_eV": -1.6, "slab_gap_eV": 3.734, "highest_filled_state_shares": {"O": 0.93, "Si": 0.05, "Hf": 0.0, "Sn": 0.0, "Li": 0.01}, "lowest_empty_state_shares": {"O": 0.49, "Si": 0.0, "Hf": 0.41, "Sn": 0.1, "Li": 0.0}, "threshold_shift_V": 0.271, "largest_force_left_eV_per_angstrom": 0.429, "dopants": {"Li": {"effective_coordination_number": 3.22, "oxygen_bond_angstrom": 1.951, "share_of_its_oxygens_on_Si": 0.67, "share_of_its_oxygens_on_Hf": 0.5}, "Sn": {"effective_coordination_number": 4.87, "oxygen_bond_angstrom": 2.022, "share_of_its_oxygens_on_Si": 0.1, "share_of_its_oxygens_on_Hf": 0.9}}, "Si_O_Si_bridges": 43, "oxygens_on_one_Si": 9, "O_O_bonds": 0}, "structure_from_the_learned_potentials": {"cell_angstrom": [10.5, 10.5, 27.0], "elements": "O Si O O Si O O O Si O O O Si Si O O Si O O Si Si Si O O O O O O O Si Si O O Si O Si Si O Si O O O O O O O Si O O Si O Si O Si O Si O O O Si O O O Si O O Si Si O O O O O O Hf O O Hf O Hf O Hf O O Hf O O O O O O Hf O O Hf Hf O O Hf O Hf O O O O O O Hf Hf Hf O Hf O Hf Hf O Hf O O O O Hf O O O Hf Hf O O Hf O O O Hf O O Hf O O O Hf O O O Sn Li Li O O O O O Sn", "tags": "111010011110011110000000011011011100110100001000111110100110100100001011222122221211212122112121111122112111112221121122112212211222121112221221111111111", "positions_angstrom": [[0.635, 7.858, 11.689], [9.91, 9.185, 12.01], [5.915, 6.074, 8.967], [5.727, 4.44, 7.141], [2.129, 8.442, 11.02], [9.86, 3.636, 5.741], [4.069, 10.345, 7.48], [7.558, 7.583, 10.075], [1.541, 0.799, 13.429], [6.884, 3.809, 9.48], [2.033, 9.984, 10.745], [3.89, 1.062, 5.137], [5.192, 7.603, 5.925], [5.958, 0.66, 10.747], [9.295, 4.257, 13.826], [3.255, 5.726, 8.996], [1.74, 6.323, 9.04], [2.062, 2.992, 5.49], [9.553, 6.292, 5.899], [6.739, 4.906, 8.298], [4.602, 10.347, 5.934], [10.162, 10.208, 6.367], [0.714, 2.523, 7.677], [4.682, 3.587, 5.053], [3.867, 2.398, 7.396], [5.853, 7.731, 12.211], [1.236, 5.398, 12.755], [0.279, 1.008, 5.57], [8.858, 2.157, 9.027], [8.505, 8.642, 9.257], [3.622, 2.554, 5.776], [0.805, 5.656, 10.175], [4.73, 0.382, 11.758], [6.169, 8.18, 10.706], [6.201, 0.14, 6.102], [4.479, 6.776, 8.769], [0.362, 6.15, 11.659], [0.585, 1.532, 10.096], [4.22, 1.172, 8.422], [3.121, 1.461, 9.573], [7.399, 4.626, 5.165], [4.439, 8.884, 5.227], [8.222, 4.952, 7.612], [5.248, 6.187, 5.131], [5.593, 1.133, 9.221], [1.017, 6.368, 7.607], [5.783, 4.693, 5.548], [9.318, 7.638, 8.235], [3.195, 8.075, 12.129], [8.558, 4.602, 12.434], [2.054, 7.831, 9.534], [2.02, 1.083, 10.655], [8.801, 8.66, 12.941], [8.778, 4.847, 6.066], [6.658, 9.725, 10.657], [7.301, 9.563, 6.605], [8.658, 9.953, 5.826], [2.958, 0.122, 14.104], [2.22, 5.095, 15.885], [10.303, 7.266, 6.991], [7.093, 1.744, 11.122], [10.142, 0.188, 7.921], [4.367, 7.405, 7.296], [7.914, 2.787, 10.186], [7.586, 9.566, 8.207], [0.325, 8.695, 6.337], [10.347, 1.604, 8.688], [0.586, 2.57, 6.062], [8.854, 3.562, 11.248], [6.732, 8.081, 6.202], [9.482, 9.379, 10.394], [4.777, 7.993, 9.829], [8.683, 9.478, 19.932], [5.184, 6.755, 20.132], [1.684, 8.23, 21.518], [7.316, 2.81, 15.151], [3.426, 1.834, 21.941], [10.43, 0.393, 20.411], [5.177, 4.226, 19.935], [10.43, 5.642, 20.418], [7.31, 2.786, 17.979], [5.186, 8.229, 21.522], [3.299, 5.342, 18.2], [10.481, 6.491, 15.114], [6.932, 0.391, 20.419], [3.384, 10.499, 18.214], [6.929, 1.831, 21.946], [7.02, 4.892, 12.85], [10.434, 9.525, 21.885], [1.682, 6.755, 20.13], [5.136, 9.988, 16.281], [9.148, 6.866, 16.42], [1.68, 1.506, 20.126], [2.222, 2.323, 17.029], [8.678, 2.978, 21.522], [1.503, 9.12, 17.866], [10.226, 8.174, 17.629], [0.047, 0.143, 18.33], [4.424, 9.436, 13.132], [4.428, 7.662, 14.659], [1.678, 2.977, 21.519], [6.937, 9.525, 21.895], [8.032, 5.223, 16.828], [0.431, 10.248, 12.774], [3.433, 7.085, 21.941], [0.924, 1.776, 14.547], [10.447, 3.636, 16.187], [3.922, 6.21, 16.403], [0.294, 1.539, 16.564], [0.632, 4.747, 14.582], [10.43, 1.83, 21.942], [3.431, 5.642, 20.416], [8.682, 6.756, 20.131], [3.426, 0.833, 16.256], [1.63, 4.163, 17.731], [8.68, 1.508, 20.129], [6.735, 1.62, 16.56], [7.982, 8.559, 16.465], [3.436, 9.528, 21.893], [10.435, 7.083, 21.946], [6.142, 9.728, 13.99], [8.738, 9.798, 17.809], [5.189, 9.476, 19.936], [5.182, 1.504, 20.132], [7.594, 6.709, 14.8], [8.684, 8.229, 21.519], [6.931, 5.641, 20.42], [10.407, 5.405, 18.209], [5.619, 7.365, 17.104], [3.431, 0.392, 20.416], [6.921, 4.274, 21.896], [1.688, 9.476, 19.932], [8.835, 0.816, 16.492], [5.178, 2.979, 21.521], [6.845, 10.438, 18.259], [0.034, 2.669, 18.367], [4.903, 9.018, 17.955], [8.672, 4.228, 19.938], [6.935, 7.081, 21.947], [1.678, 4.226, 19.936], [6.297, 8.241, 15.235], [10.423, 4.273, 21.892], [3.426, 4.276, 21.893], [4.843, 2.114, 16.3], [8.993, 3.815, 17.898], [4.654, 6.52, 13.033], [7.786, 7.197, 12.785], [1.492, 10.314, 16.3], [9.268, 6.005, 11.888], [5.178, 5.105, 15.407], [2.111, 1.669, 12.157], [3.128, 7.998, 17.439], [7.046, 4.717, 14.912]]}, "structure_after_r2SCAN": {"cell_angstrom": [10.5, 10.5, 27.0], "elements": "O Si O O Si O O O Si O O O Si Si O O Si O O Si Si Si O O O O O O O Si Si O O Si O Si Si O Si O O O O O O O Si O O Si O Si O Si O Si O O O Si O O O Si O O Si Si O O O O O O Hf O O Hf O Hf O Hf O O Hf O O O O O O Hf O O Hf Hf O O Hf O Hf O O O O O O Hf Hf Hf O Hf O Hf Hf O Hf O O O O Hf O O O Hf Hf O O Hf O O O Hf O O Hf O O O Hf O O O Sn Li Li O O O O O Sn", "tags": "111010011110011110000000011011011100110100001000111110100110100100001011222122221211212122112121111122112111112221121122112212211222121112221221111111111", "positions_angstrom": [[0.614, 7.947, 11.713], [9.853, 9.27, 11.999], [5.924, 6.084, 8.958], [5.727, 4.44, 7.141], [2.088, 8.529, 11.009], [9.86, 3.636, 5.741], [4.069, 10.345, 7.48], [7.536, 7.613, 10.124], [1.438, 0.963, 13.354], [6.811, 3.752, 9.422], [2.001, 10.072, 10.79], [3.89, 1.062, 5.137], [5.192, 7.603, 5.925], [5.956, 0.696, 10.807], [9.366, 3.964, 13.553], [3.23, 5.77, 9.019], [1.725, 6.387, 9.048], [2.062, 2.992, 5.49], [9.553, 6.292, 5.899], [6.739, 4.906, 8.298], [4.602, 10.347, 5.934], [10.162, 10.208, 6.367], [0.714, 2.523, 7.677], [4.682, 3.587, 5.053], [3.867, 2.398, 7.396], [5.798, 7.69, 12.275], [1.278, 5.471, 12.738], [0.279, 1.008, 5.57], [8.822, 2.113, 8.927], [8.487, 8.637, 9.257], [3.622, 2.554, 5.776], [0.781, 5.749, 10.188], [4.761, 0.511, 11.878], [6.128, 8.176, 10.774], [6.201, 0.14, 6.102], [4.479, 6.776, 8.769], [0.36, 6.23, 11.683], [0.539, 1.577, 10.109], [4.22, 1.172, 8.422], [3.093, 1.479, 9.546], [7.399, 4.626, 5.165], [4.439, 8.884, 5.227], [8.222, 4.952, 7.612], [5.248, 6.187, 5.131], [5.562, 1.122, 9.27], [1.017, 6.368, 7.607], [5.783, 4.693, 5.548], [9.318, 7.638, 8.235], [3.176, 8.191, 12.102], [8.583, 4.539, 12.287], [2.015, 7.909, 9.529], [1.993, 1.162, 10.634], [8.771, 8.725, 12.939], [8.778, 4.847, 6.066], [6.578, 9.726, 10.724], [7.301, 9.563, 6.605], [8.658, 9.953, 5.826], [2.793, 0.244, 14.043], [2.08, 5.018, 15.76], [10.303, 7.266, 6.991], [7.16, 1.742, 11.098], [10.142, 0.188, 7.921], [4.367, 7.405, 7.296], [7.903, 2.772, 10.083], [7.586, 9.566, 8.207], [0.325, 8.695, 6.337], [10.347, 1.604, 8.688], [0.586, 2.57, 6.062], [8.896, 3.661, 10.984], [6.732, 8.081, 6.202], [9.448, 9.416, 10.38], [4.764, 7.97, 9.856], [8.28, 9.547, 19.754], [4.781, 6.824, 19.954], [1.282, 8.298, 21.339], [7.007, 2.788, 14.94], [3.023, 1.903, 21.763], [10.028, 0.462, 20.233], [4.774, 4.295, 19.757], [10.028, 5.711, 20.24], [6.88, 2.7, 17.774], [4.783, 8.298, 21.344], [2.92, 5.486, 18.075], [10.327, 6.278, 15.022], [6.529, 0.46, 20.24], [2.995, 10.597, 18.065], [6.527, 1.9, 21.768], [7.034, 4.752, 12.679], [10.031, 9.594, 21.706], [1.279, 6.824, 19.951], [4.726, 10.376, 16.121], [9.041, 6.734, 16.337], [1.278, 1.574, 19.947], [1.842, 2.413, 17.1], [8.275, 3.047, 21.344], [1.208, 9.244, 17.674], [9.997, 8.231, 17.415], [-0.339, 0.192, 18.154], [4.34, 9.544, 13.251], [4.094, 7.828, 14.584], [1.275, 3.046, 21.34], [6.534, 9.594, 21.716], [7.677, 5.188, 16.656], [0.306, 10.43, 12.735], [3.031, 7.154, 21.763], [0.952, 2.024, 14.494], [10.169, 3.675, 16.087], [3.586, 6.343, 16.297], [-0.089, 1.606, 16.482], [0.562, 4.555, 14.418], [10.028, 1.899, 21.764], [3.029, 5.711, 20.238], [8.28, 6.825, 19.952], [3.047, 1.095, 16.098], [1.259, 4.252, 17.605], [8.278, 1.577, 19.951], [6.275, 1.594, 16.299], [7.7, 8.355, 16.382], [3.033, 9.596, 21.715], [10.032, 7.152, 21.768], [6.072, 9.6, 14.139], [8.384, 9.767, 17.58], [4.786, 9.545, 19.758], [4.779, 1.573, 19.954], [7.593, 6.571, 14.571], [8.282, 8.298, 21.341], [6.528, 5.71, 20.242], [9.98, 5.493, 18.014], [5.29, 7.515, 16.979], [3.028, 0.46, 20.237], [6.519, 4.342, 21.718], [1.285, 9.545, 19.754], [8.486, 0.801, 16.294], [4.775, 3.048, 21.343], [6.471, 10.413, 18.037], [-0.41, 2.718, 18.264], [4.605, 9.248, 17.708], [8.27, 4.297, 19.76], [6.533, 7.15, 21.769], [1.276, 4.295, 19.757], [6.147, 7.874, 15.065], [10.021, 4.342, 21.714], [3.024, 4.345, 21.715], [4.469, 2.404, 16.034], [8.527, 3.782, 17.76], [4.149, 6.75, 12.878], [7.855, 7.194, 12.697], [1.148, 10.465, 16.121], [9.279, 6.019, 11.925], [5.042, 5.499, 15.158], [2.064, 1.819, 12.108], [2.804, 8.111, 17.189], [6.791, 4.688, 14.709]]}, "run_times": ["melt and quench of 2 cells with the learned potential PET-MAD, 64 runs (153 atoms): 2,410 to 6,810 s each on 4 vCPUs (AMD EPYC, Intel Xeon).", "r²SCAN relaxation, 128 runs (153 atoms): 100 to 807 s each on 16 vCPUs (AMD EPYC, Intel Xeon).", "HSE06 single point, 4 runs (153 atoms): 536 to 932 s each on 16 vCPUs (AMD EPYC, Intel Xeon)."]}